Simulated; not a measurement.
{"property": "adsorption energy", "adsorbate": "OH", "adsorbate_name": "hydroxyl radical", "adsorbate_formula": "HO", "surface": "amorphous SiO₂ with 4.1 OH per nm²", "series": ["Adsorption of OHx on amorphous SiO₂ with 4.1 OH per nm², changing the number of H", "Adsorption of the radicals CH3, NH2, OH and F on amorphous SiO₂ with 4.1 OH per nm², changing the element", "Adsorption of OH on hydroxylated amorphous oxides, changing the oxide", "Adsorption of OH on hydroxylated SiO₂, changing its form and face", "Adsorption of OH on the metals, nitrides and oxides that meet in selective deposition, changing the surface", "Adsorption of OH on amorphous SiO₂, changing how the surface is ended"], "definition": "The energy of the slab with one adsorbate, less those of the relaxed clean slab and the free adsorbate, so that a negative one means binding. It has no zero-point, thermal or spin–orbit term.", "method": "Plane-wave PAW DFT, with a dipole correction and Gaussian smearing of 0.01 eV, extrapolated to none. r²SCAN+rVV10 relaxed the slabs at a cutoff of 570 eV with the Γ point. rev-vdW-DF2, RPBE-D3, HSE06-D3 and ωB97M-V are self-consistent single points on those structures, at 510 eV (570 for ωB97M-V). D3 is the dftd3 library's, with zero damping for RPBE and Becke–Johnson damping for HSE06. The free adsorbate is in a box, at Γ. The DFT code's cutoffs are the middle of a smooth edge, and its single points have its search for lower electronic states. Its runs with the adsorbate are spin-polarised, with the total moment held.", "slab": "The slab was cut from a glass that the learned potential PET-MAD-S 1.6 quenched from the melt, and that r²SCAN+rVV10 relaxed to zero stress. Its lower part is held, and the cut bonds there are capped with H or OH. That potential chose which silanols to condense, and annealed the top, and r²SCAN+rVV10 then chose among several forms. Its cell has 60 O, 29 Si and 12 H, and one adsorbate on one side, which is 0.69 per nm².", "search": "The learned potential PET-MAD with D3 proposed poses from 80 starts and 24 further moves. DFT took a few steps in 10 trials, and went on to relax 2. The search was for the whole molecule, and didn't look for its reactions, whose products may lie much lower. Starts were put in contact, so a barrier may lie between the gas and a structure here.", "known_errors": "Against 14 measured energies of small molecules on hydroxylated silica, r²SCAN+rVV10 failed our check. It missed them by 0.51 eV on average (95% of their mean), mostly binding too strongly, and changes between like cases by 0.30 eV (326%). The other methods' errors in the energies were 83% in rev-vdW-DF2, 78% in RPBE-D3, 101% in HSE06-D3 and 93% in ωB97M-V. All but one of those cases set a powder against the best site of a small patch of glass, which has deep hollows and strained Si. They leave out additions across a Si–O bond, by a rule made after the first results. On quartz, the one crystal, r²SCAN+rVV10's error was 5%. None of those adsorbates was a radical or a reactive fragment. In 76 adsorptions of molecules on silicon and, less often, its oxide and nitride, mostly weak ones, the mean differences from our values corrected to CCSD(T) were 8% (0.05 eV) for r²SCAN+rVV10, 10% for rev-vdW-DF2, 12% for ωB97M-V, 15% for RPBE-D3 and 17% for HSE06-D3. In 70 random cases, two searches that were at least as thorough as this one differed by over 0.05 eV in five (by up to 1.2 eV, or about 50%), and in a sixth only one of them found a minimum with the molecule whole. So a lower structure is missed in a few per cent or more. In 25 cases, 1.3 to 2 times the area moved the energy by 0.02 eV on average (1%), and 0.19 at most. In 27 cases on nine crystalline faces, a slab half as thick again moved it by 0.01 eV on average (1%) and 0.08 at most, but on rutile TiO₂(110) the thickness moved it by up to 0.3 eV (12%). ", "notes": ["This is one patch of 1.5 nm² of one glass, whose sites differ from each other and from other patches'. It has strained small rings, and hollows about 5 Å deep.", "The energies here count from a higher, metastable form."], "doubts": ["Some of these results are doubtful; see the notes after them."], "adsorption_energy_eV": {"r²SCAN+rVV10": -0.88, "rev-vdW-DF2": -1.03, "RPBE-D3": -1.01, "HSE06-D3": -0.82, "ωB97M-V": -0.76}, "agreement": "The 5 functionals agree on the sign. They span 0.27 eV, or 31% of r²SCAN+rVV10's value.", "in_r²SCAN+rVV10": {"geometry": {"about": "A bond here is a distance within 0.4 Å of the sum of two covalent radii, or 0.3 Å with H.", "binding": "Its O is bonded to 1 Si of the surface. It donates 1 hydrogen bond. Within the slab 1 Si–O bond opened.", "bonds_to_the_surface": {"adsorbate O to surface Si (which had bonds to 4 O)": {"ang": [1.6], "bond_index_ICOBI": [0.85]}}, "hydrogen_bonds_ang": [{"adsorbate O–H···O": 1.8}], "height_of_its_lowest_O_over_the_outermost_O_ang": 1.68, "its_most_changed_bonds_free_and_adsorbed_ang": {"O–H": [[0.973, 0.974]]}, "largest_move_in_the_slab_but_for_H_ang": {"O": 3.67}, "shortest_distance_to_its_periodic_images_ang": 11.28}, "parts_of_the_energy_eV": {"straining_the_slab": 5.96, "straining_the_adsorbate": 0.0, "joining_the_two_in_those_shapes": -6.84}, "rVV10's_term_within_the_whole_eV": -0.06, "bader_charges_e": {"net_on_the_adsorbate's_atoms": -0.84, "at_its_closest_bonds_before_and_after": {"adsorbate O": [-0.56, -1.49], "surface Si (which had bonds to 4 O)": [3.35, 3.35]}}, "dipole_of_the_free_adsorbate_debye": 1.64, "shift_of_the_vacuum_level_on_adsorption_eV": -0.08, "moments_muB": {"free_adsorbate": 1.0, "clean_slab": 0.0, "slab_with_the_adsorbate": 1.0, "of_which_on_the_adsorbate_by_hirshfeld": 0.0, "largest_on_an_atom_of_the_slab": {"O": 0.81}}, "vibrations": {"about": "Harmonic and unscaled. The slab is fixed but for atoms bonded to the adsorbate (unless 6.5 or more times as heavy as their partner), so some modes are partly the slab's. The zero-point change is with all of it fixed. The adsorbed list has only modes with over 12% of their kinetic energy on the adsorbate. Modes against the surface are rough, and those under 100 cm⁻¹ aren't listed.", "free_per_cm": [3716], "adsorbed_per_cm": [3561, 1032, 958, 686, 393, 259, 194], "change_of_zero_point_energy_on_adsorption_eV": 0.17}, "other_relaxed_structures": [{"binding": "No atom of it is within bonding distance of the surface. It donates 1 hydrogen bond and accepts 1 hydrogen bond.", "energy_from_the_same_zero_eV": -0.64}], "structure": {"about": "In Å, from the slab's nearest atom, with z along the outward normal.", "cell_ang": [[12.048, 0.0, 0.0], [-0.184, 12.041, 0.0], [0.0, 0.0, 28.0]], "adsorbate": ["O 0.19 0.94 1.28", "H 0.97 1.52 1.30"], "nearest_atoms_of_the_slab": ["Si 0.00 0.00 0.00", "O 2.39 2.61 1.06", "H 3.23 2.38 1.47", "O 0.85 0.62 -1.25", "O -1.56 -0.18 -0.40", "O 0.52 -1.52 0.26", "H -2.09 0.61 -0.56", "Si 2.38 4.00 0.21", "O 1.29 4.99 0.84", "O 2.08 3.62 -1.36", "O 3.43 -2.15 1.02"]}}, "orbital_levels_from_the_vacuum_eV": {"about": "A thin slab's edges differ from a thick crystal's, and may be those of either face. An empty level within 1.2 eV of the vacuum is left out.", "r²SCAN+rVV10": {"clean_slab_over_the_whole_zone": {"highest_filled": -8.15, "lowest_empty": -1.94}, "free_adsorbate": {"highest_filled": -7.69, "lowest_empty": -5.34}, "with_the_adsorbate_on_the_mesh": {"highest_filled": -8.0, "lowest_empty": -6.68, "shares_of_those_on_the_adsorbate": [0.55, 0.0]}}, "HSE06": {"clean_slab_over_the_whole_zone": {"highest_filled": -9.09, "lowest_empty": -1.75}, "free_adsorbate": {"highest_filled": -8.82, "lowest_empty": -4.72}, "with_the_adsorbate_on_the_mesh": {"highest_filled": -8.94, "lowest_empty": -6.09, "shares_of_those_on_the_adsorbate": [0.51, 0.0]}}}, "notes_on_the_results": {"doubts": ["An atom of the slab more than 5 Å from the adsorbate moved by 0.4 Å, so the value may depend on the size of the cell."]}, "runs_below": "They are those on the slab with its adsorbate, and any that ran out of memory. The references' had like inputs, and are left out with their warnings. The first steps were stopped after six on purpose, which the DFT code can call a failure.", "run_times": ["search for poses with the learned potential PET-MAD-S 1.6.0 and D3 (103 atoms): 1,002 s on 16 vCPUs (AMD EPYC).", "r²SCAN+rVV10 first steps from several poses in the DFT code, 3 runs (103 atoms): 350 to 1,162 s each on 8 vCPUs (AMD EPYC, Intel Xeon).", "r²SCAN+rVV10 relaxation, 2 runs (103 atoms): 229 to 630 s each on 8 vCPUs (AMD EPYC).", "r²SCAN+rVV10 forces at displaced structures, for vibrations, in the DFT code (103 atoms): 1,164 s on 8 vCPUs (AMD EPYC).", "r²SCAN+rVV10 single point, 2 runs (103 atoms): 258 to 355 s each on 8 vCPUs (AMD EPYC).", "rev-vdW-DF2 and RPBE single points (103 atoms): 197 s on 8 vCPUs (AMD EPYC).", "HSE06 single point (103 atoms): 45 s on one H200.", "ωB97M-V single point (103 atoms): 64 s on one H200."]}